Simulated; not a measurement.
{"formula": "Ti2Pd3Zn", "space_group": "P4mm", "property": "orbital make-up of the electronic states", "method": {"name": "r²SCAN, with Löwdin's projections of the states", "program": "our DFT code", "known_error": "In our tests on 61 crystals, our DFT code and VASP agreed within 0.05 eV on a centre and 1 point on a share nine times in ten, but another choice of orbitals often changes a share by 10 to 60% of itself, and typically moves a centre by 0.1 eV, or by 0.3 for an early metal's d and 0.7 for a metal's p."}, "notes": ["Our DFT code projects the states on free atoms' orbitals, made orthogonal by Löwdin's method, and our own script averages over energy, so counts and shares are approximate.", "A shell's centre is the mean energy of the middle 80% of its filled states, over all its element's atoms, and its marks are the means around their 10% and 90% points. Its count includes its share of the bonds, so a formally empty shell has one too.", "In our tests against measurement (in arXiv:1505.05245 and arXiv:2007.11150), r²SCAN put the d states of Zn and Cd 1.6 to 3.2 eV too high.", "Energies are from the Fermi level, and states are counted down to −12 eV, or −17 for Ti 3d and Zn 3d. A shell may have gaps between its marks, so its centre is a mean and needn't be a level. Weight in a distant band can pull a mark far out, and the centre too.", "Densities of states are of both spins, and are converged to about 5%, except beside narrow peaks and in dips. Those at the Fermi level are averaged over about 0.1 eV, so beside a steep edge they take in its tail.", "The rest of the states lies in shells that aren't named, such as most elements' outer s, or in no orbital, as between the atoms. Most metals' empty p shells aren't projected on, so their neighbours' counts and shares take in part of that weight."], "structure": {"cell": {"a": 3.289, "c": 8.36}, "sites": [["Ti", "1a", 0, 0, 0], ["Ti", "1b", 0.5, 0.5, 0.4851], ["Pd", "1a", 0, 0, 0.3344], ["Pd", "1a", 0, 0, 0.6689], ["Pd", "1b", 0.5, 0.5, 0.1406], ["Zn", "1b", 0.5, 0.5, 0.8198]], "relaxed_in": "r²SCAN", "starting_structure": "a guess, made by putting other elements into another crystal's structure, and relaxing or resizing it with learned potentials"}, "values": {"filled_shells": {"Ti 3d": {"electrons_per_atom": 2.8, "centre_eV": -2.23, "lower_mark_eV": -4.9, "upper_mark_eV": -0.4}, "Pd 4d": {"electrons_per_atom": 9.3, "centre_eV": -3.65, "lower_mark_eV": -5.1, "upper_mark_eV": -2.1}, "Zn 3d": {"electrons_per_atom": 9.9, "centre_eV": -7.55, "lower_mark_eV": -7.7, "upper_mark_eV": -7.1}}, "states_at_the_fermi_level_per_eV_per_atom": 0.56, "mean_states_per_eV_per_atom_in_ranges_from_the_fermi_level": {"−1.5 to 0 eV": 0.56, "−0.3 to 0 eV": 0.49, "0 to 0.3 eV": 0.53, "0 to 1.5 eV": 1.09}, "shares_at_the_fermi_level_percent": {"Ti 3d": 62, "Pd 4d": 13, "the rest": 25}, "states_at_the_fermi_level_per_eV_per_atom_of_its_element": {"Ti 3d": 1.04, "Pd 4d": 0.14, "Zn 3d": 0.01}}, "ground_state": {"method": "r²SCAN", "program": "our DFT code", "energy_above_hull_meV_per_atom": 0, "magnetic_order": "none"}, "notes_on_the_results": {"notes": ["Within 1.5 eV of the Fermi level the density of states, per eV and atom and averaged over about 0.1 eV, is highest (1.93) at +1.35 eV. Within 1.5 eV of the Fermi level it is lowest (0.31) at +0.40 eV."]}, "run_times": {"this_property": ["Our DFT code, r²SCAN single point with density of states (6 atoms, 605 k-points, 3,200-point k-mesh for the density of states): 56 s on 4 vCPUs (AMD EPYC)."]}}